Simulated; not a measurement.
{"formula": "SrPtGa4", "space_group": "Cmcm", "property": "plasma frequency and Fermi velocity", "method": {"name": "r²SCAN", "program": "The DFT code and BoltzTraP2 26.3.1", "known_error": "In our tests on 28 metals, its plasma frequencies missed the measured ones by 13% in the median and were mostly too high, most of all in the magnets Fe and FeSn, at 1.7 and 2.6 times the measured."}, "notes": ["BoltzTraP2 interpolated the bands from 396 irreducible k-points. The sums over the Fermi surface are at 300 K, without spin–orbit coupling. The plasma frequency is Drude's, unscreened. All electrons are taken to have one mean free path λ, which isn't calculated. Correlations that make electrons heavier are left out."], "structure": {"cell": {"a": 4.345, "b": 16.029, "c": 6.758}, "sites": [["Sr", "4c", 0, 0.3775, 0.25], ["Pt", "4c", 0, 0.7195, 0.25], ["Ga", "4a", 0, 0, 0], ["Ga", "4c", 0, 0.5656, 0.25], ["Ga", "8f", 0, 0.1834, 0.0526]], "relaxed_in": "r²SCAN", "starting_structure": "a calculated one from the Alexandria database"}, "values": {"plasma_frequency_eV": 4.62, "rms_fermi_velocity_1e5_m_per_s": 7.3, "resistivity_times_mean_free_path_1e-16_ohm_m2": 18.1, "lowest_plasma_frequency_eV": 3.73, "highest_plasma_frequency_eV": 5.48, "resistivity_times_mean_free_path_along_best_axis_1e-16_ohm_m2": 13.1, "resistivity_times_mean_free_path_along_worst_axis_1e-16_ohm_m2": 24.7}, "ground_state": {"method": "r²SCAN", "program": "dft", "energy_above_hull_meV_per_atom": 79, "magnetic_order": "none"}, "notes_on_the_results": {"notes": ["The plasma frequency is 5.48 eV along a, 4.48 along c and 3.73 along b, with a root mean square of 4.62. On their own k-mesh, these sums have 0.30 states per eV and atom at the Fermi level.", "The resistivity times λ is 13.1 × 10⁻¹⁶ Ω m² along a, 20.5 along c and 24.7 along b, with a harmonic mean of 18.1."]}, "run_times": {"this_property": ["r²SCAN single point with band energies, 5 runs (12 atoms, 200 k-points): from 13 s (bands at 80 k-points) to 23 s (bands at 320 k-points) on 16 vCPUs (AMD EPYC), summing to 96 s.", "BoltzTraP2, band interpolation and Boltzmann transport, 3 runs (12 atoms, 6 bands): from 7 s (80 irreducible k-points) to 10 s (396 irreducible k-points) on 4 vCPUs (AMD EPYC), summing to 25 s.", "Together these used 27 vCPU-minutes."]}}